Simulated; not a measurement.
{"film": "amorphous InGaZnO₄ of low density (4.75 g/cm³)", "defect": "one H in an oxygen vacancy", "method": "Plane-wave PAW DFT in VASP 6.6.1, with the potentials In_d, Ga_d_GW, Zn, O and H, at 450 eV, in a periodic amorphous cell of about 72 metal atoms, made self-consistent at the one k-point (¼, ¼, ¼). Each run begins with a rough one in PBEsol, which in a charged cell gives a BRMIX warning, as it starts from neutral atoms. Every run is a single point at a structure that r²SCAN relaxed in our DFT code, in a cell that a learned potential had quenched. A defect's structure is a minimum from a search about one site. It needn't be the lowest there, nor its charge the stable one. The cell has one defect for about 100 O, and a uniform background cancels any charge. Its O are matched to the perfect film's by the least movement, which also names any vacant site, and a distance from the defect is from the nearest of that site and its H. r²SCAN and LAK are meta-GGAs, and HSE06 is a screened hybrid. A quadrupole coupling, as NMR sees it, is C_Q = eQV_zz/h, where V_zz is the largest principal value in size of the electric field gradient at the nucleus, with the atoms at rest and no spin. η is that tensor's asymmetry, from 0 to 1, and near 1 the sign of C_Q means little. Q is 2.85783 for ²H, −25.58 for ¹⁷O, 772 for ¹¹⁵In, 107 for ⁷¹Ga and 122 for ⁶⁷Zn, in mb (Pyykkö, Mol. Phys. 116, 1328, 2018), the last good to 8%. The cores are frozen, so their polarisation is left out. The atoms described are any H, any hydroxyl's O, the nearest metal to any H on metal and, where electrons are trapped, the nearby metal or pair of metals whose spheres gain most s electrons in r²SCAN. Beside an H, those must also match the metals that hold the electrons in our DFT code. If that leaves no O or no metal, the most changed one is added, which is that within 4 Å whose 1s level the defect moves most, up or down. In, Ga and Zn count as bonded to O within 2.65, 2.35 and 2.5 Å, and to H within 2.45, 2.2 and 2.25, and H to O within 1.3. Sites with no such form, which can be most of them, give no value. Two sites that lead to one form count once, and a quantity is over those that have it in all its methods.", "film's_making": "The film is modelled by 8 cubic, periodic and stoichiometric cells of 168 atoms, with no surface and no hydrogen of their own. A learned potential cooled each from a melt, at 10 K/ps from 1,900 to 700 K, in a swollen box that it then released, which left it less dense, with wider voids. r²SCAN relaxed the cells to zero pressure, though a cube keeps a shear stress of about 1 GPa, and aged them: it put a vacancy (neutral, and +2) or a proton at each O, or a hydride beside each metal atom, relaxed, undid that and relaxed again, and kept any form that was over 0.04 eV lower with no O–O or metal–metal bond. A wider search can still find lower ones. A sputtered or ALD film isn't made so, and its structure may differ.", "known_errors": "Against PySCF's r²SCAN with all electrons in 11 small molecules, the gradients at In, Ga and Zn were on average 10 to 12% too small with the usual potentials, and 2 to 4% with semicore ones, which free the next s and p shells. With either they were about 4% too small at O, and 3% too large at H. In four cells of amorphous InGaZnO₄, semicore potentials raised In's by 10%, Ga's by 9% and Zn's by 4%. No value here is corrected for that. In five defects' cells with the usual potentials, a cutoff of 600 eV or four k-points moved an element's in r²SCAN by under 1% on average. No larger cell was tried, and no second code has repeated a film.", "lab_check": "Against seven measured couplings of Zn, Ga and O in crystalline oxides and hydroxides, r²SCAN's median miss was 20%, which misses our bar of 15%, LAK's 20% and HSE06's 18%. r²SCAN's were 20 to 26% too small at three Ga, 43% at the one Zn, and up to 17% too large at three O. With semicore potentials, which we tried afterwards, its median miss was 18%. We found none at In or H, or in a film.", "summary_of": "Quadrupole couplings", "density_g/cm³": 4.75, "cells": 8, "the size of ²H's C_Q at an H on metal at charge +1, in MHz": {"values": 24, "how_many_of_those_are_of_a_form_that": {"leaves a lasting rearrangement of the film": 3, "lies over another that a wider search found at its site": 3}, "mean": {"r²SCAN": 0.058, "LAK": 0.06, "HSE06": 0.059}, "standard_deviation": {"r²SCAN": 0.015, "LAK": 0.015, "HSE06": 0.015}, "least": {"r²SCAN": 0.028, "LAK": 0.03, "HSE06": 0.029}, "most": {"r²SCAN": 0.082, "LAK": 0.085, "HSE06": 0.084}, "mean_by_the_atom's_neighbours,_or_for_a_hydroxyl's_H_by_its_O's": {"InGa (7 values)": {"r²SCAN": 0.065, "LAK": 0.068, "HSE06": 0.067}, "InZn (3 values)": {"r²SCAN": 0.056, "LAK": 0.059, "HSE06": 0.058}}}, "the size of ²H's C_Q at an H on metal at charge −1 (with two electrons trapped on metals), in MHz": {"values": 26, "how_many_of_those_are_of_a_form_that": {"is shallow in r²SCAN, and may ionise in a larger cell": 14, "lies over another that a wider search found at its site": 7, "is of a sort that in HSE06 is almost never as stable as charge +1, except in Ga-rich films with no In": 26, "relaxes to another structure in HSE06": 1, "leaves a lasting rearrangement of the film": 2}, "mean": {"r²SCAN": 0.07, "LAK": 0.073, "HSE06": 0.071}, "standard_deviation": {"r²SCAN": 0.013, "LAK": 0.014, "HSE06": 0.013}, "least": {"r²SCAN": 0.045, "LAK": 0.047, "HSE06": 0.047}, "most": {"r²SCAN": 0.098, "LAK": 0.102, "HSE06": 0.101}, "mean_by_the_atom's_neighbours,_or_for_a_hydroxyl's_H_by_its_O's": {"Ga (6 values)": {"r²SCAN": 0.073, "LAK": 0.076, "HSE06": 0.074}, "GaZn (6 values)": {"r²SCAN": 0.077, "LAK": 0.08, "HSE06": 0.078}, "InGa (4 values)": {"r²SCAN": 0.078, "LAK": 0.082, "HSE06": 0.08}, "InZn (3 values)": {"r²SCAN": 0.063, "LAK": 0.066, "HSE06": 0.065}}}, "the size of ¹¹⁵In's C_Q at a metal with a share of the trapped electrons at charge −1 (with two electrons trapped on metals), in MHz": {"values": 30, "how_many_of_those_are_of_a_form_that": {"is shallow in r²SCAN, and may ionise in a larger cell": 17, "lies over another that a wider search found at its site": 6, "is of a sort that in HSE06 is almost never as stable as charge +1, except in Ga-rich films with no In": 30, "relaxes to another structure in HSE06": 1, "leaves a lasting rearrangement of the film": 2}, "mean": {"r²SCAN": 281, "LAK": 280, "HSE06": 296}, "standard_deviation": {"r²SCAN": 92, "LAK": 91, "HSE06": 96}, "least": {"r²SCAN": 118, "LAK": 110, "HSE06": 119}, "most": {"r²SCAN": 454, "LAK": 437, "HSE06": 464}, "mean_by_the_atom's_neighbours,_or_for_a_hydroxyl's_H_by_its_O's": {"2 O (5 values)": {"r²SCAN": 367, "LAK": 354, "HSE06": 375}, "3 O (10 values)": {"r²SCAN": 320, "LAK": 321, "HSE06": 339}, "4 O (11 values)": {"r²SCAN": 228, "LAK": 232, "HSE06": 244}, "5 O (3 values)": {"r²SCAN": 189, "LAK": 189, "HSE06": 200}}}, "the size of ¹¹⁵In's C_Q at the nearest metal to an H on metal at charge +1, in MHz": {"values": 7, "how_many_of_those_are_of_a_form_that": {"leaves a lasting rearrangement of the film": 1, "lies over another that a wider search found at its site": 1}, "mean": {"r²SCAN": 266, "LAK": 262, "HSE06": 279}, "standard_deviation": {"r²SCAN": 73, "LAK": 70, "HSE06": 76}, "least": {"r²SCAN": 187, "LAK": 184, "HSE06": 198}, "most": {"r²SCAN": 405, "LAK": 394, "HSE06": 423}}, "the size of ¹¹⁵In's C_Q at the nearest metal to an H on metal at charge −1 (with two electrons trapped on metals), in MHz": {"values": 4, "how_many_of_those_are_of_a_form_that": {"is of a sort that in HSE06 is almost never as stable as charge +1, except in Ga-rich films with no In": 4, "relaxes to another structure in HSE06": 1, "is shallow in r²SCAN, and may ionise in a larger cell": 2, "lies over another that a wider search found at its site": 1}, "mean": {"r²SCAN": 240, "LAK": 237, "HSE06": 251}, "standard_deviation": {"r²SCAN": 156, "LAK": 153, "HSE06": 164}, "least": {"r²SCAN": 86, "LAK": 86, "HSE06": 89}, "most": {"r²SCAN": 418, "LAK": 412, "HSE06": 436}}, "the size of ¹⁷O's C_Q at the most changed O within 4 Å at charge +1, in MHz": {"values": 24, "how_many_of_those_are_of_a_form_that": {"leaves a lasting rearrangement of the film": 3, "lies over another that a wider search found at its site": 3}, "mean": {"r²SCAN": 4.05, "LAK": 3.73, "HSE06": 4.23}, "standard_deviation": {"r²SCAN": 1.45, "LAK": 1.32, "HSE06": 1.48}, "least": {"r²SCAN": 1.66, "LAK": 1.55, "HSE06": 1.82}, "most": {"r²SCAN": 5.92, "LAK": 5.55, "HSE06": 6.1}, "mean_by_the_atom's_neighbours,_or_for_a_hydroxyl's_H_by_its_O's": {"In2Ga (3 values)": {"r²SCAN": 5.5, "LAK": 5.06, "HSE06": 5.71}, "In2GaZn (3 values)": {"r²SCAN": 2.92, "LAK": 2.74, "HSE06": 3.09}, "In2Zn (3 values)": {"r²SCAN": 5.72, "LAK": 5.27, "HSE06": 5.95}, "InGaZn (4 values)": {"r²SCAN": 4.64, "LAK": 4.27, "HSE06": 4.8}, "InZn3 (3 values)": {"r²SCAN": 2.25, "LAK": 2.05, "HSE06": 2.42}}}, "the size of ¹⁷O's C_Q at the most changed O within 4 Å at charge −1 (with two electrons trapped on metals), in MHz": {"values": 26, "how_many_of_those_are_of_a_form_that": {"is shallow in r²SCAN, and may ionise in a larger cell": 14, "lies over another that a wider search found at its site": 7, "is of a sort that in HSE06 is almost never as stable as charge +1, except in Ga-rich films with no In": 26, "relaxes to another structure in HSE06": 1, "leaves a lasting rearrangement of the film": 2}, "standard_deviation": {"r²SCAN": 1.37, "LAK": 1.26, "HSE06": 1.44}, "least": {"r²SCAN": 1.54, "LAK": 1.4, "HSE06": 1.64}, "most": {"r²SCAN": 6.56, "LAK": 6.06, "HSE06": 6.87}, "mean_by_the_atom's_neighbours,_or_for_a_hydroxyl's_H_by_its_O's": {"GaZn2 (3 values)": {"r²SCAN": 4.89, "LAK": 4.57, "HSE06": 5.05}, "In2Ga (3 values)": {"r²SCAN": 4.89, "LAK": 4.5, "HSE06": 5.16}, "In2GaZn (3 values)": {"r²SCAN": 2.53, "LAK": 2.42, "HSE06": 2.61}, "In2Zn (3 values)": {"r²SCAN": 4.94, "LAK": 4.47, "HSE06": 5.17}, "InGaZn (6 values)": {"r²SCAN": 4.95, "LAK": 4.59, "HSE06": 5.14}}}, "the size of ⁶⁷Zn's C_Q at a metal with a share of the trapped electrons at charge −1 (with two electrons trapped on metals), in MHz": {"values": 4, "how_many_of_those_are_of_a_form_that": {"is shallow in r²SCAN, and may ionise in a larger cell": 2, "lies over another that a wider search found at its site": 4, "is of a sort that in HSE06 is almost never as stable as charge +1, except in Ga-rich films with no In": 4}, "mean": {"r²SCAN": 27.0, "LAK": 27.1, "HSE06": 27.9}, "standard_deviation": {"r²SCAN": 17.1, "LAK": 17.1, "HSE06": 17.9}, "least": {"r²SCAN": 12.3, "LAK": 12.2, "HSE06": 12.1}, "most": {"r²SCAN": 47.8, "LAK": 47.6, "HSE06": 49.5}}, "the size of ⁶⁷Zn's C_Q at the nearest metal to an H on metal at charge +1, in MHz": {"values": 4, "mean": {"r²SCAN": 24.1, "LAK": 24.3, "HSE06": 24.6}, "standard_deviation": {"r²SCAN": 5.3, "LAK": 5.4, "HSE06": 5.2}, "least": {"r²SCAN": 19.3, "LAK": 19.4, "HSE06": 20.2}, "most": {"r²SCAN": 30.8, "LAK": 31.3, "HSE06": 31.4}}, "the size of ⁶⁷Zn's C_Q at the nearest metal to an H on metal at charge −1 (with two electrons trapped on metals), in MHz": {"values": 5, "how_many_of_those_are_of_a_form_that": {"is of a sort that in HSE06 is almost never as stable as charge +1, except in Ga-rich films with no In": 5, "is shallow in r²SCAN, and may ionise in a larger cell": 2}, "mean": {"r²SCAN": 31.5, "LAK": 31.7, "HSE06": 31.9}, "standard_deviation": {"r²SCAN": 13.3, "LAK": 13.3, "HSE06": 13.4}, "least": {"r²SCAN": 18.3, "LAK": 18.7, "HSE06": 18.7}, "most": {"r²SCAN": 51.8, "LAK": 52.0, "HSE06": 52.3}}, "the size of ⁷¹Ga's C_Q at a metal with a share of the trapped electrons at charge −1 (with two electrons trapped on metals), in MHz": {"values": 5, "how_many_of_those_are_of_a_form_that": {"is shallow in r²SCAN, and may ionise in a larger cell": 2, "lies over another that a wider search found at its site": 2, "is of a sort that in HSE06 is almost never as stable as charge +1, except in Ga-rich films with no In": 5, "relaxes to another structure in HSE06": 1}, "mean": {"r²SCAN": 24.2, "LAK": 24.5, "HSE06": 24.9}, "standard_deviation": {"r²SCAN": 17.1, "LAK": 17.6, "HSE06": 17.8}, "least": {"r²SCAN": 10.9, "LAK": 10.0, "HSE06": 10.1}, "most": {"r²SCAN": 51.7, "LAK": 52.7, "HSE06": 53.2}}, "the size of ⁷¹Ga's C_Q at the nearest metal to an H on metal at charge +1, in MHz": {"values": 13, "how_many_of_those_are_of_a_form_that": {"leaves a lasting rearrangement of the film": 2, "lies over another that a wider search found at its site": 2}, "mean": {"r²SCAN": 16.6, "LAK": 16.6, "HSE06": 17.2}, "standard_deviation": {"r²SCAN": 4.0, "LAK": 4.0, "HSE06": 4.2}, "least": {"r²SCAN": 8.2, "LAK": 8.1, "HSE06": 8.3}, "most": {"r²SCAN": 22.1, "LAK": 22.1, "HSE06": 23.0}}, "the size of ⁷¹Ga's C_Q at the nearest metal to an H on metal at charge −1 (with two electrons trapped on metals), in MHz": {"values": 17, "how_many_of_those_are_of_a_form_that": {"is shallow in r²SCAN, and may ionise in a larger cell": 10, "lies over another that a wider search found at its site": 6, "is of a sort that in HSE06 is almost never as stable as charge +1, except in Ga-rich films with no In": 17, "leaves a lasting rearrangement of the film": 2}, "mean": {"r²SCAN": 16.9, "LAK": 16.8, "HSE06": 17.4}, "standard_deviation": {"r²SCAN": 7.0, "LAK": 7.0, "HSE06": 7.2}, "least": {"r²SCAN": 7.6, "LAK": 7.8, "HSE06": 8.1}, "most": {"r²SCAN": 30.3, "LAK": 30.2, "HSE06": 31.3}}}